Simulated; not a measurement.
{"formula": "InSb", "space_group": "F-43m", "property": "a dopant's or impurity's charge states, levels and formation energy", "of": {"defect": "K on In's site"}, "series": ["Guests on In's site in InSb (F-43m)", "K on In's site in different crystals"], "results": {"r²SCAN+rVV10": {"method": {"name": "r²SCAN+rVV10 supercell at one k-point, searched from several starting structures in PBEsol, corrected for its size, and set against HSE06's band edges, with the energies of the states that are stable or nearly so from a larger supercell of 128 atoms at four k-points", "program": "VASP 6.6.1 for the supercells and the alignment of the band edges, and our DFT code for the host's permittivities, gap in HSE06 and competing phases, with our own scripts for the search, the relaxations and the size correction", "known_error": "As it's run here, against 16 measured levels of s and p elements on a site (12 in Si or Ge), this method was 0.09 eV off on average, or 7% of the gap (34% at worst), where guessing mid-gap is 31% off. That passed our mark. It gave no value for 2 more. For impurities of all sorts it missed our pass mark in Ge, since it lacked over a fifth of the levels and it often mistook the change from one guest to another: 29 levels were 24% of the gap off on average, and mostly too high. The tests of the method as it's run here weren't blind: the calculation, and our rules for which values count, were refined after results on those cases had been seen, though nothing was fitted to them. Formation energies were checked only for 8 interstitial 3d metals in Si, and were 0.43 eV (16%) from measured ones on average, and mostly too low.", "formation_energies": "They are VASP's, all raised by 0.01 eV, which is our DFT code's difference from it on single points at a charge of 0, each with its own elements. That is because VASP's PAW files here are lighter."}, "values": {"host_band_gap_in_HSE06_eV": 0.36, "stable_charges": [0], "further_charges_may_be_stable": true, "transition_levels": [], "formation_energy_with_fermi_level_at_valence_band_top_eV": {"0": 2.53, "-1": 3.33, "-2": 4.01}, "formation_energy_with_fermi_level_in_mid_gap_eV": 2.53, "growth_for_these_energies": {"favours_the_defect": "most", "chemical_potentials_from_elements_at_0_K_eV": {"K": -1.29, "In": -0.41}, "in_equilibrium_with": ["elemental Sb", "solid K₂In₂Sb₃ from the Materials Project"]}}, "bader_charges": {"method": "Bader's partition of r²SCAN+rVV10's density in our DFT code, on VASP's structures and spins, in units of e. They are usually much smaller than formal charges.", "by_the_cell's_charge": {"0": {"guest": 0.75, "atom_that_it_replaces": 0.53, "nearest_neighbours": [{"element": "In", "count": 2, "mean_charge": 0.48, "in_the_perfect_crystal": 0.53}, {"element": "Sb", "count": 6, "mean_charge": -0.53, "in_the_perfect_crystal": -0.53}]}}}, "second_code": {"method": "Our DFT code repeated the stable states in r²SCAN+rVV10 as single points on VASP's structures and spins, with its own PAW files and its own energies of the elements. It then searched each for a lower electronic state, with the spin free and the atoms held. The structures, the band edges, any change in a larger supercell and any hydrogen-like estimate are taken from the first calculation, so those aren't checked.", "formation_energy_from_the_elements_in_mid_gap": {"VASP_eV": 1.64, "dft_eV": 1.65, "difference_as_percent": 0.5}, "search_by_charge": {"0": "It found no state more than 0.05 eV lower."}}}, "HSE06": {"method": {"name": "HSE06 supercell at one k-point, with the atoms relaxed from where r²SCAN+rVV10 left them after a search in PBEsol, and corrected for its size, with r²SCAN+rVV10's changes of energy in a larger supercell of 128 atoms at four k-points", "program": "Our DFT code, after the semilocal runs in VASP 6.6.1, with our own scripts for the search, the relaxations and the size correction", "known_error": "As it's run here, against 18 measured levels of s and p elements on a site (13 in Si or Ge), this method was 0.08 eV off on average, or 9% of the gap (36% at worst), and mostly too high, where guessing mid-gap is 32% off. That passed our mark. For impurities of all sorts it missed our pass mark in Ge, since it lacked over a fifth of the levels and it often mistook the change from one guest to another: 30 levels were 24% of the gap off on average, and mostly too high. The tests of the method as it's run here weren't blind: the calculation, and our rules for which values count, were refined after results on those cases had been seen, though nothing was fitted to them."}, "values": {"host_band_gap_eV": 0.36, "stable_charges": [0], "further_charges_may_be_stable": true, "transition_levels": []}}, "DD-RSH-CAM": {"method": {"name": "DD-RSH-CAM supercell at one k-point, with the atoms relaxed from where r²SCAN+rVV10 left them after a search in PBEsol, and corrected for its size, with r²SCAN+rVV10's changes of energy in a larger supercell of 128 atoms at four k-points", "program": "Our DFT code, after the semilocal runs in VASP 6.6.1, with our own scripts for the search, the relaxations and the size correction", "known_error": "As it's run here, against 16 measured levels of s and p elements on a site (13 in Si or Ge), this method was 0.10 eV off on average, or 10% of the gap (42% at worst), and mostly too high, where guessing mid-gap is 31% off. That passed our mark. It gave no value for 2 more. For impurities of all sorts it missed our pass mark in Ge, since it lacked over a fifth of the levels and it often mistook the change from one guest to another: 30 levels were 23% of the gap off on average, and mostly too high. The tests of the method as it's run here weren't blind: the calculation, and our rules for which values count, were refined after results on those cases had been seen, though nothing was fitted to them."}, "values": {"host_band_gap_eV": 0.44, "stable_charges": [0], "further_charges_may_be_stable": true, "transition_levels": []}}}, "agreement": "The functionals r²SCAN+rVV10, HSE06 and DD-RSH-CAM agree that this defect stays neutral, with no donor or acceptor level. Further charges may be stable in each. These results aren't independent: the hybrids start from r²SCAN+rVV10's structures and spins, or from each other's, and try no other charge, and r²SCAN+rVV10 takes HSE06's band edges.", "formation_energy_from_the_elements_in_mid_gap": {"about": "The guest comes from its element at 0 K, and any atom that it replaces returns to its own, so no compound limits their chemical potentials. The Fermi level is in the middle of HSE06's gap, and each method has its own lowest charge there. The elements have r²SCAN's structures and magnetic orders in each method, but for weak moments and moves worth under 0.05 eV, and any change that r²SCAN found in a larger supercell is added in each. Unless it's noted otherwise, the r²SCAN and rev-vdW-DF2 values are VASP's, shifted by our DFT code's difference from it on single points in r²SCAN. The HSE06 value comes from the same code and supercells as its levels, with no dispersion forces. The rev-vdW-DF2 value comes from single points in VASP on r²SCAN's structures and spins, at each charge within 0.5 eV of the lowest in r²SCAN. HSE06's and rev-vdW-DF2's formation energies haven't been checked against measurements.", "r²SCAN+rVV10": {"program": "VASP, shifted towards our DFT code", "charge": 0, "energy_eV": 1.65}, "HSE06": {"program": "our DFT code", "charge": 0, "energy_eV": 2.1, "by_charge_with_fermi_level_at_valence_band_top_eV": {"0": 2.1}}, "rev-vdW-DF2": {"program": "VASP, shifted towards our DFT code", "charge": 0, "energy_eV": 1.1}, "agreement": {"on_the_sign": "they agree", "spread_eV": 1.0, "spread_as_percent_of_the_mean_size": 62}}, "explaining_quantities": {"about": "These are for the first supercell, and the charges that came out stable, except those whose energy is only an estimate. Each functional relaxes from the last one's structure, and stops once it's predicted to gain under 8 meV more (16 in r²SCAN, after its first step), so distances may be a few hundredths of an Å off its own minimum, or still the last one's. One k-point can split bonds that should be equal, by as much as 6% for a soft centre in a narrow gap, and so a splitting of that size doesn't show a real distortion. A guest's move off its site may be false too. Orbitals are Kohn–Sham ones at the supercell's one k-point, which misses the band edges, and count from that functional's own valence-band top with no correction for the cell's charge, so they aren't transition levels. The nearest atoms needn't all be bonded.", "host_band_edges_on_r²SCAN+rVV10's_structure_with_the_mean_potentials_aligned": {"r²SCAN+rVV10": {"valence_band_top_eV": 0.0, "conduction_band_bottom_eV": 0.11}, "HSE06": {"valence_band_top_eV": -0.2, "conduction_band_bottom_eV": 0.16}}, "host_static_permittivity_in_HSE06_principal_values": [16.0, 16.0, 16.0], "r²SCAN+rVV10": {"moments_and_shares": "within VASP's atomic spheres", "nearest_atoms_of_the_replaced_atom_Å": {"Sb": [2.82, 2.82, 2.82, 2.82]}, "by_charge": {"0": {"nearest_atoms_Å": {"Sb": [3.19, 3.23, 3.44, 3.45, 3.73, 3.74], "In": [3.74, 3.76, 3.89, 3.93]}, "guest_off_its_site_Å": 1.64, "largest_move_of_a_host_atom_Å": 1.32, "the_cell's_moment_μB": 0, "highest_filled_orbital": {"eV": -0.24, "percent_on_the_guest": 0}, "lowest_empty_orbital": {"eV": 0.84, "percent_on_the_guest": 2}}}}, "HSE06": {"moments_and_shares": "Hirshfeld's and Voronoi's, in our DFT code", "nearest_atoms_of_the_replaced_atom_Å": {"Sb": [2.82, 2.82, 2.82, 2.82]}, "by_charge": {"0": {"nearest_atoms_Å": {"Sb": [3.18, 3.24, 3.45, 3.46, 3.77, 3.78], "In": [3.75, 3.77, 3.92, 3.95]}, "guest_off_its_site_Å": 1.6, "largest_move_of_a_host_atom_Å": 1.33, "the_cell's_moment_μB": 0, "highest_filled_orbital": {"eV": -0.28, "percent_on_the_guest": 0}, "lowest_empty_orbital": {"eV": 1.15, "percent_on_the_guest": 4}}}}, "DD-RSH-CAM": {"moments_and_shares": "Hirshfeld's and Voronoi's, in our DFT code", "nearest_atoms_of_the_replaced_atom_Å": {"Sb": [2.82, 2.82, 2.82, 2.82]}, "by_charge": {"0": {"nearest_atoms_Å": {"Sb": [3.18, 3.23, 3.42, 3.43, 3.73, 3.74], "In": [3.74, 3.75, 3.91, 3.94]}, "guest_off_its_site_Å": 1.62, "largest_move_of_a_host_atom_Å": 1.33, "the_cell's_moment_μB": 0, "highest_filled_orbital": {"eV": -0.27, "percent_on_the_guest": 0}, "lowest_empty_orbital": {"eV": 1.15, "percent_on_the_guest": 4}}}}}, "structure": {"host": {"relaxed_in": "r²SCAN+rVV10", "relaxed_by": "our DFT code", "cell": {"a": 6.521}, "sites": [["In", "4a", 0, 0, 0], ["Sb", "4c", 0.25, 0.25, 0.25]], "starting_structure": "a measured one from the Crystallography Open Database"}, "defect_in_r²SCAN+rVV10": {"supercell_vectors_Å": [[9.781, 0.0, -9.781], [0.0, 9.781, -9.781], [9.781, 9.781, 0.0]], "the_16_nearest_atoms_from_the_guest_by_charge_Å": {"0": [["Sb", 2.27, 0.16, -2.23], ["Sb", -2.26, -0.42, 2.27], ["Sb", 1.5, 2.91, 1.04], ["Sb", -1.06, 2.92, -1.51], ["Sb", -1.3, -3.02, -1.75], ["In", -3.31, -1.73, -0.13], ["Sb", 1.77, -3.02, 1.32], ["In", 0.14, -1.73, 3.33], ["In", 0.43, -1.53, -3.56], ["In", 3.59, -1.55, -0.39], ["In", 3.39, 1.76, 2.85], ["In", -2.86, 1.77, -3.4], ["In", -3.04, 2.17, 3.04], ["In", 0.24, -4.86, -0.22], ["Sb", -4.62, 0.05, -1.88], ["Sb", 1.89, 0.05, 4.63]]}}}, "notes": {"on all the methods": ["Charges from 0 to −2 were calculated, in a supercell of 54 atoms whose images lie 13.8 Å apart. There, at one mean-value k-point, away from Γ, VASP relaxed 37 defect structures with PBEsol, and then, with r²SCAN+rVV10, the best at each charge that the defect held. A relaxation stops, often at its first step in the second functional, once it is predicted to gain under 4 meV more in the first or 8 meV in the second (16 after its first step), and that gain is counted. One that runs out of steps may have up to 50 meV left. The size correction (after Kumagai and Oba) uses a static permittivity of 16.0, from our DFT code's perturbation theory with HSE06. That permittivity may not be converged. Of the structures in PBEsol, 24 began from random distortions, at charges of 0 and −1, and one of these came to no usable end. Where PBEsol left other forms near the best there, the lowest few were relaxed in r²SCAN+rVV10 too. Last, four in PBEsol began from the best structure of a nearby charge. That stage found no clearly lower state that is counted. Since the first supercell's size can decide between close structures, three more of them, at a charge of 0, were relaxed in r²SCAN+rVV10 in a larger one too. No clearly lower state came of that.", "No run was made at a positive charge, since the search stops where PBEsol shows no level of the defect's own for more holes, so such a state isn't ruled out.", "This K has no valence electron left to give once the defect's charge is −2, so at 0 the further holes are on the host's atoms.", "At a charge of 0 the larger supercell changed the energy by far more than is usual, so the two cells may have relaxed to different structures, and the energies and levels there are less sure.", "Only the nearest neighbours are listed, so longer bonds may be left out.", "Every value leaves out spin–orbit coupling.", "The host was relaxed with its symmetry kept. On a coarser k-mesh that both codes took, VASP's gap with the supercell's PAW files differs from our DFT code's in HSE06 by +0.021 eV (+5.8%), and in DD-RSH-CAM by +0.098 eV (+22.5%). The conduction-band bottom is set by our DFT code's gap, so depths below it from VASP's cells would change by as much against VASP's own.", "DD-RSH-CAM's share of exact exchange comes from the electronic permittivity in HSE06, since r²SCAN nearly closes the gap, and wasn't made self-consistent. Fitted to the screening in the random-phase approximation on r²SCAN's bands, its inverse range is 1.12 Å⁻¹.", "Spin–orbit coupling closes the host's gap in r²SCAN, or nearly does, and may invert its bands, so that gap's change may understate how far the edges move.", "The search can still miss a lower structure. In 91 settled defects of a random sample, twelve further random starting structures at each charge that they held lowered the least energy at some Fermi level by over 0.1 eV in 11, in r²SCAN's first supercell. The median of those falls was 0.4 eV (17% of the gap), and the largest 1.9 eV. Counting unstable charges too, 27 of 424 states fell by over 0.1 eV. This record's values include no such further random structures.", "To scale any error here, 0.1 eV is 28% of this crystal's gap in HSE06. The tests and other runs of ours that the methods' notes cite mostly used earlier builds of the programs."], "on r²SCAN+rVV10": ["Aligned by the mean electrostatic potential, HSE06's valence-band top lies 0.20 eV below r²SCAN+rVV10's, and its conduction-band bottom 0.05 eV above r²SCAN+rVV10's, whose gap is 0.11 eV with the supercell's settings. Spin–orbit coupling is left out, and may narrow that gap by up to a few tenths of an eV. Unless it is said below, a deep level stays put while those edges move, so its depth changes by that edge's shift.", "With r²SCAN+rVV10, VASP also relaxed the states that are stable or nearly so in a larger supercell, of 128 atoms whose images lie 18.4 Å apart, and corrected them likewise. That changed their energies by +0.78 eV at 0. In that cell they and the perfect crystal were last relaxed with four k-points in place of one, which by itself changed their energies by up to 0.23 eV. The results include those changes, while the structures are the first cell's. Any other charge takes the change of the nearest one that was repeated. Counting from the valence-band top, the first cell alone gave no level in the gap. A still larger cell might move the formation energy by up to as much again, either way.", "The defect is neutral at every Fermi level, with no level in the gap. No negative state was found to be stable in the gap (though the crossing (0/−1) lies only 0.44 eV inside the conduction band).", "At a charge of 0, it has 6 Sb at 3.19 to 3.74 Å and 2 In at 3.75 Å, where In had 4 Sb at 2.82 Å, and lies 1.6 Å off the site, and one Sb atom has moved 1.3 Å away from the defect's site, and two Sb have formed a bond of 2.98 Å.", "At a charge of −2 it or the atoms near it can rearrange, but the best such structure that was found misses being stable by 0.76 eV where it comes nearest: it has 4 Sb at 3.16 to 3.45 Å and 2 In at 3.45 to 3.84 Å, where In had 4 Sb at 2.82 Å, and lies 1.5 Å off the site, and one Sb atom has moved 1.7 Å away from the defect's site.", "The supercell's shape and volume were held, and the strain around this K reaches its images, so the formation energies may be too high or too low.", "The chemical potentials rest on energies at 0 K in r²SCAN+rVV10, by our DFT code, of the elements, the host and any competing phases, each relaxed within its symmetry and searched for lower magnetic states in small cells. Those phases were picked from lists of known and predicted crystals by earlier calculations and learned potentials' estimates, so one may have been missed. Unmeasured cells that seem to be only the host with a little of the guest weren't counted."], "on HSE06": ["Our DFT code then relaxed the perfect cell and three of the defect's structures in HSE06, on the same lattice but without dispersion forces. The perfect cell's atoms hardly moved. The valence-band top is the perfect cell's highest level, moved by HSE06's step from its k-point to the true top, and the gap of 0.4 eV is HSE06's by our DFT code. Spin–orbit coupling is left out, and may narrow that gap by up to a few tenths of an eV.", "At each structure's end our DFT code searched for a lower electronic state, with the net spin free. The atoms were held in that search, so it can miss a state that is lower only once they have moved. For the states that count it found none more than 0.03 eV lower.", "With r²SCAN+rVV10, VASP also relaxed the states that are stable or nearly so in a larger supercell, of 128 atoms whose images lie 18.4 Å apart, and corrected them likewise. That changed their energies by +0.78 eV at 0. In that cell they and the perfect crystal were last relaxed with four k-points in place of one, which by itself changed their energies by up to 0.23 eV. HSE06 wasn't run in that cell, and its energies at those charges are given the same changes. Any other charge takes the change of the nearest one that was repeated.", "The defect is neutral at every Fermi level, with no level found in the gap. No positive state was found to be stable in the gap. No negative state was found to be stable in the gap (though the crossing (0/−1) lies only 0.39 eV inside the conduction band).", "Counting from the valence-band top, the study from r²SCAN+rVV10's energies, in the same gap, has no level in the gap.", "At a charge of 0, it has 6 Sb at 3.18 to 3.78 Å and 2 In at 3.76 Å, where In had 4 Sb at 2.82 Å, and lies 1.6 Å off the site, and one Sb atom has moved 1.3 Å away from the defect's site, and two Sb have formed a bond of 2.95 Å.", "At a charge of −2 it can rearrange, but the best such structure that was found misses being stable by 0.58 eV where it comes nearest: it has 4 Sb at 3.15 to 3.44 Å and 2 In at 3.48 to 3.84 Å, where In had 4 Sb at 2.82 Å, and lies 1.5 Å off the site, and one Sb atom has moved 1.7 Å away from the defect's site.", "The defect's own relaxation in HSE06 gained 0.02 eV at 0, 0.03 eV at −1 and 0.02 eV at −2."], "on DD-RSH-CAM": ["Our DFT code then relaxed the perfect cell and three of the defect's structures in DD-RSH-CAM, on the same lattice but without dispersion forces. The perfect cell's atoms hardly moved. The valence-band top is the perfect cell's highest level, moved by DD-RSH-CAM's step from its k-point to the true top, and the gap of 0.4 eV is DD-RSH-CAM's by our DFT code. Spin–orbit coupling is left out, and may narrow that gap by up to a few tenths of an eV. DD-RSH-CAM's share of exact exchange falls from 100% at short range to 7% at long range, which is the inverse of the crystal's electronic permittivity, and is half way between at 0.4 Å.", "At each structure's end our DFT code searched for a lower electronic state, with the net spin free. The atoms were held in that search, so it can miss a state that is lower only once they have moved. For the states that count it found none more than 0.03 eV lower.", "With r²SCAN+rVV10, VASP also relaxed the states that are stable or nearly so in a larger supercell, of 128 atoms whose images lie 18.4 Å apart, and corrected them likewise. That changed their energies by +0.78 eV at 0. In that cell they and the perfect crystal were last relaxed with four k-points in place of one, which by itself changed their energies by up to 0.23 eV. DD-RSH-CAM wasn't run in that cell, and its energies at those charges are given the same changes. Any other charge takes the change of the nearest one that was repeated.", "The defect is neutral at every Fermi level, with no level found in the gap. No positive state was found to be stable in the gap. No negative state was found to be stable in the gap (though the crossing (0/−1) lies only 0.35 eV inside the conduction band).", "Counting from the valence-band top, the study from r²SCAN+rVV10's energies, in HSE06's gap of 0.4 eV, has no level in the gap.", "At a charge of 0, it has 6 Sb at 3.18 to 3.74 Å and 2 In at 3.74 Å, where In had 4 Sb at 2.82 Å, and lies 1.6 Å off the site, and one Sb atom has moved 1.3 Å away from the defect's site, and two Sb have formed a bond of 2.95 Å.", "At a charge of −2 it can rearrange, but the best such structure that was found misses being stable by 0.49 eV where it comes nearest: it has 4 Sb at 3.14 to 3.41 Å and 2 In at 3.46 to 3.81 Å, where In had 4 Sb at 2.82 Å, and lies 1.5 Å off the site, and one Sb atom has moved 1.7 Å away from the defect's site.", "The defect's own relaxation in DD-RSH-CAM gained 0.01 eV at 0, 0.01 eV at −1 and 0.01 eV at −2."]}, "run_times": ["HSE06 single point, with a search for lower states, in our DFT code (54 atoms): 195 s on 8 vCPUs (AMD EPYC).", "HSE06 relaxation, with a search for lower states, in our DFT code, 4 runs (54 atoms): 96 to 1,323 s each on 8 vCPUs (AMD EPYC, Intel Xeon).", "HSE06 band edges of the host in our DFT code (2 atoms): 6 s on 16 vCPUs (AMD EPYC).", "DD-RSH-CAM single point, with a search for lower states, in our DFT code (54 atoms): 255 s on 8 vCPUs (AMD EPYC).", "DD-RSH-CAM relaxation, with a search for lower states, in our DFT code, 4 runs (54 atoms): 141 to 970 s each on 8 vCPUs (AMD EPYC, Intel Xeon).", "DD-RSH-CAM band edges of the host in our DFT code (2 atoms): 6 s on 16 vCPUs (AMD EPYC).", "HSE06 single point of a reference in our DFT code, 2 runs (1 atoms): 9 to 15 s each on 8 vCPUs (AMD EPYC).", "r²SCAN+rVV10 single point, with a search for lower states, in our DFT code, 2 runs (54 atoms): 46 to 80 s each on 8 vCPUs (AMD EPYC, Intel Xeon).", "r²SCAN+rVV10 single point of a reference in our DFT code, 2 runs (1 atoms): 3 s each on 8 vCPUs (AMD EPYC, Intel Xeon)."]}